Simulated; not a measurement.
{"formula": "CsNaTiO3", "space_group": "Cmcm", "property": "electric field gradients and quadrupole couplings", "method": {"name": "r²SCAN", "program": "dft", "known_error": "In our tests on 74 crystals, 83 quadrupole couplings of various elements lay typically 10% from the measured ones, and within 25% four times in five, though small ones can be far off."}, "notes": ["The gradients are for atoms at rest. Vzz is the tensor's principal value of largest size. A coupling is the size of eQVzz/h, for the isotope's tabulated quadrupole moment Q (Stone, IAEA, INDC(NDS)-0833, 2021). A site's number counts its element's sites in the structure's order.", "The remaining notes are on the crystal's structure and ground state.", "In a wide-gap oxide of Ti, V, Nb, Ta, Mo or W, the gap in r²SCAN is typically 0 to 15% below the measured edge of absorption, by our tests."], "caution": "Some of these results are doubtful; see the notes after them.", "structure": {"cell": {"a": 6.007, "b": 11.207, "c": 5.627}, "sites": [["Cs", "4c", 0, 0.2317, 0.25], ["Na", "4c", 0, 0.9265, 0.25], ["Ti", "4c", 0, 0.5484, 0.25], ["O", "4c", 0, 0.7045, 0.25], ["O", "8e", 0.2885, 0, 0]], "relaxed_in": "r²SCAN", "starting_structure": "a calculated one from the Materials Project"}, "values": {"sites": {"Cs": {"Vzz_1e21_V_per_m2": 12.2, "asymmetry": 0.1, "isotope": "133Cs", "quadrupole_coupling_size_MHz": 1.01, "highest_NQR_line_MHz": 0.217}, "Na": {"Vzz_1e21_V_per_m2": -1.05, "asymmetry": 0.65, "Vzz_axis": "along a", "isotope": "23Na", "quadrupole_coupling_size_MHz": 2.63, "highest_NQR_line_MHz": 1.4}, "Ti": {"Vzz_1e21_V_per_m2": -2.22, "asymmetry": 0.96, "isotope": "49Ti", "quadrupole_coupling_size_MHz": 13.2, "highest_NQR_line_MHz": 2.56}, "O1": {"Vzz_1e21_V_per_m2": 0.95, "asymmetry": 0.81, "isotope": "17O", "quadrupole_coupling_size_MHz": 0.59, "highest_NQR_line_MHz": 0.161}, "O2": {"Vzz_1e21_V_per_m2": 0.59, "asymmetry": 0.41, "isotope": "17O", "quadrupole_coupling_size_MHz": 0.366, "highest_NQR_line_MHz": 0.106}}}, "ground_state": {"method": "r²SCAN", "program": "dft", "energy_above_hull_meV_per_atom": 0, "magnetic_order": "none"}, "notes_on_the_results": {"notes": ["Where the asymmetry is near 1, Vzz's sign and axis say little."]}, "run_times": {"this_property": ["r²SCAN single point with electric field gradients (12 atoms, 192 k-points): 12 s on 4 vCPUs (AMD EPYC)."]}}